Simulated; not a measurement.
{"formula": "ScSb3S6", "space_group": "P2_1/m", "property": "phonon spectrum", "method": {"name": "harmonic phonons by finite displacements in r²SCAN+rVV10", "program": "The DFT code for the forces and phonopy 4.13 for the interpolation, with our own scripts for the force constants and sums", "known_error": "In our tests of r²SCAN on insulators without moments, the highest optical frequency at Γ, without any longitudinal shift, was typically 1.3% from the measured one (91 crystals) and the entropy at 298 K 1.2% (62), with nine in ten within about 6 and 4%, but one soft polar mode was 30% too low."}, "notes": ["The force constants are from frozen waves at 8 distinct wavevectors, on a superlattice that is at least 7 Å across.", "The LO–TO splitting is from Born charges and ε∞ found by perturbation theory with r²SCAN.", "The sums over the modes are given whether or not the crystal survives to each temperature, and leave out anharmonicity and thermal expansion.", "An instability between the calculated wavevectors could be missed, as could a weak one to a uniform strain.", "The Debye temperature is that of a Debye spectrum with the same mean frequency, and can lie far from the usual one, which rests on the sound waves.", "The dispersion's lines are in the reciprocal axes of the conventional cell, and run from Γ up to the wave that doubles the primitive cell. A point with * is interpolated, which is least sure for the lowest branches, and can make a real mode imaginary. At ζ = 0 the longitudinal modes have their shift for that direction. On a superlattice under 10 Å across, a low mode with * can be off by half or more, as one was in our test of HfVGe. Here the interpolation may well make the lowest modes too soft.", "A negative frequency is an imaginary one.", "Wavevectors q are in the reciprocal axes of the conventional cell.", "The values leave out spin–orbit coupling.", "The remaining notes are on the crystal's structure and ground state.", "Without spin–orbit coupling, a narrow gap in r²SCAN+rVV10 of a compound of Sb, Te, Hg or Tl can be too wide as well as too narrow."], "caution": "Some of these results are doubtful; see the notes after them.", "values": {"has_imaginary_modes": false, "highest_frequency_cm-1": 371, "optical_frequencies_at_gamma_cm-1": [34, 34, 42, 48, 53, 54, 60, 63, 65, 73, 75, 81, 91, 92, 99, 119, 120, 127, 127, 134, 139, 156, 156, 162, 163, 165, 180, 182, 191, 198, 202, 203, 204, 216, 224, 225, 240, 240, 241, 252, 260, 260, 260, 262, 262, 266, 270, 298, 311, 319, 325, 325, 335, 342, 343, 367, 369], "frequencies_at_zone_boundary_cm-1": {"q = (1/2, 0, 1/2)": [24, 30, 30, 31, 37, 38, 46, 50, 53, 53, 59, 60, 72, 86, 88, 90, 94, 98, 115, 119, 122, 129, 136, 145, 148, 155, 164, 164, 167, 175, 190, 190, 201, 202, 206, 212, 219, 227, 236, 237, 239, 242, 252, 259, 259, 264, 265, 265, 268, 272, 306, 308, 319, 328, 330, 334, 342, 349, 367, 371], "q = (1/2, 0, 0)": [24, 27, 29, 31, 35, 44, 49, 49, 49, 58, 59, 60, 70, 84, 90, 94, 96, 104, 110, 116, 122, 134, 140, 146, 150, 157, 164, 165, 166, 175, 189, 190, 200, 202, 205, 212, 220, 227, 231, 238, 239, 243, 252, 260, 260, 263, 263, 266, 271, 296, 303, 305, 318, 321, 331, 341, 342, 345, 367, 370], "q = (0, 0, 1/2)": [25, 25, 30, 33, 35, 35, 45, 49, 54, 56, 57, 63, 67, 81, 84, 92, 100, 113, 121, 125, 127, 128, 139, 145, 153, 159, 161, 161, 164, 182, 186, 191, 199, 202, 204, 208, 215, 225, 227, 239, 240, 249, 252, 257, 259, 264, 264, 265, 269, 283, 297, 313, 317, 326, 328, 336, 346, 348, 367, 369], "q = (0, 1/2, 1/2)": [25, 25, 63, 63, 66, 66, 75, 75, 84, 84, 104, 104, 115, 115, 118, 118, 120, 120, 125, 125, 128, 128, 143, 143, 151, 151, 174, 174, 179, 179, 189, 189, 202, 202, 222, 222, 228, 228, 236, 236, 246, 246, 249, 249, 271, 271, 273, 273, 282, 282, 283, 283, 295, 295, 313, 313, 332, 332, 363, 363], "q = (0, 1/2, 0)": [26, 26, 63, 63, 66, 66, 75, 75, 83, 83, 110, 110, 113, 113, 115, 115, 120, 120, 123, 123, 132, 132, 143, 143, 151, 151, 175, 175, 179, 179, 188, 188, 200, 200, 222, 222, 228, 228, 236, 236, 245, 245, 250, 250, 269, 269, 273, 273, 282, 282, 283, 283, 296, 296, 313, 313, 332, 332, 363, 363], "q = (1/2, 1/2, 1/2)": [26, 26, 63, 63, 65, 65, 75, 75, 89, 89, 102, 102, 110, 110, 117, 117, 122, 122, 125, 125, 132, 132, 144, 144, 148, 148, 170, 170, 180, 180, 191, 191, 198, 198, 222, 222, 234, 234, 235, 235, 245, 245, 250, 250, 270, 270, 272, 272, 283, 283, 286, 286, 293, 293, 312, 312, 331, 331, 363, 363], "q = (1/2, 1/2, 0)": [26, 26, 63, 63, 65, 65, 76, 76, 85, 85, 105, 105, 113, 113, 116, 116, 121, 121, 123, 123, 131, 131, 145, 145, 149, 149, 171, 171, 179, 179, 189, 189, 198, 198, 222, 222, 234, 234, 238, 238, 243, 243, 248, 248, 271, 271, 273, 273, 282, 282, 287, 287, 293, 293, 312, 312, 331, 331, 363, 363]}, "dispersion_cm-1": {"(ζ, 0, 0)": {"ζ = 0": [0, 0, 0, 34, 34, 44, 48, 53, 55, 60, 64, 65, 73, 81, 83, 91, 92, 113, 120, 121, 127, 134, 134, 139, 156, 161, 162, 165, 166, 180, 191, 196, 198, 201, 204, 211, 216, 224, 225, 240, 241, 244, 252, 260, 260, 262, 262, 266, 270, 297, 299, 311, 319, 325, 327, 341, 342, 346, 367, 369], "ζ = 1/4*": [14, 18, 27, 32, 35, 38, 48, 52, 52, 59, 59, 64, 74, 83, 88, 91, 94, 108, 115, 119, 124, 134, 137, 143, 155, 158, 163, 164, 166, 178, 191, 192, 199, 202, 203, 214, 218, 226, 226, 240, 240, 243, 252, 260, 260, 262, 262, 266, 271, 298, 300, 310, 318, 323, 330, 341, 342, 346, 367, 369], "ζ = 1/2": [24, 27, 29, 31, 35, 44, 49, 49, 49, 58, 59, 60, 70, 84, 90, 94, 96, 104, 110, 116, 122, 134, 140, 146, 150, 157, 164, 165, 166, 175, 189, 190, 200, 202, 205, 212, 220, 227, 231, 238, 239, 243, 252, 260, 260, 263, 263, 266, 271, 296, 303, 305, 318, 321, 331, 341, 342, 345, 367, 370]}, "(0, ζ, 0)": {"ζ = 0": [0, 0, 0, 34, 37, 42, 52, 53, 55, 60, 63, 65, 73, 75, 81, 91, 99, 105, 119, 120, 127, 127, 134, 139, 156, 156, 162, 163, 165, 182, 191, 198, 199, 203, 204, 216, 217, 225, 240, 240, 241, 241, 260, 260, 260, 260, 262, 266, 270, 298, 311, 314, 319, 325, 325, 335, 342, 343, 367, 369], "ζ = 1/4*": [-10, 38, 38, 46, 59, 60, 67, 73, 77, 84, 97, 100, 100, 102, 106, 106, 107, 109, 115, 123, 124, 142, 145, 149, 153, 155, 168, 171, 183, 188, 188, 201, 204, 207, 210, 217, 220, 224, 232, 235, 239, 247, 254, 255, 261, 265, 270, 273, 283, 286, 295, 298, 307, 309, 317, 318, 331, 333, 364, 364], "ζ = 1/2": [26, 26, 63, 63, 66, 66, 75, 75, 83, 83, 110, 110, 113, 113, 115, 115, 120, 120, 123, 123, 132, 132, 143, 143, 151, 151, 175, 175, 179, 179, 188, 188, 200, 200, 222, 222, 228, 228, 236, 236, 245, 245, 250, 250, 269, 269, 273, 273, 282, 282, 283, 283, 296, 296, 313, 313, 332, 332, 363, 363]}, "(0, 0, ζ)": {"ζ = 0": [0, 0, 0, 34, 34, 43, 48, 53, 55, 60, 64, 65, 73, 81, 84, 91, 92, 119, 120, 123, 127, 134, 135, 139, 156, 157, 162, 163, 165, 180, 186, 191, 198, 201, 203, 204, 216, 224, 225, 240, 241, 251, 252, 260, 260, 261, 262, 266, 270, 283, 299, 311, 319, 325, 328, 342, 343, 347, 367, 369], "ζ = 1/4*": [14, 16, 21, 33, 33, 40, 49, 53, 54, 58, 60, 64, 69, 81, 86, 92, 95, 116, 119, 125, 127, 130, 139, 141, 154, 158, 161, 162, 164, 181, 186, 191, 198, 202, 204, 206, 215, 225, 226, 240, 240, 251, 252, 258, 259, 263, 263, 266, 269, 284, 298, 312, 318, 325, 328, 338, 346, 347, 367, 369], "ζ = 1/2": [25, 25, 30, 33, 35, 35, 45, 49, 54, 56, 57, 63, 67, 81, 84, 92, 100, 113, 121, 125, 127, 128, 139, 145, 153, 159, 161, 161, 164, 182, 186, 191, 199, 202, 204, 208, 215, 225, 227, 239, 240, 249, 252, 257, 259, 264, 264, 265, 269, 283, 297, 313, 317, 326, 328, 336, 346, 348, 367, 369]}}, "density_of_states": {"bin_width_cm-1": 20, "percent_of_modes": [1, 4, 5, 7, 6, 8, 7, 6, 5, 5, 7, 6, 7, 7, 6, 5, 4, 1, 3]}, "mean_frequency_cm-1": 186, "mean_frequency_by_element_cm-1": {"Sc": 183, "Sb": 109, "S": 224}, "debye_temperature_of_the_mean_frequency_K": 356, "widest_gap_cm-1": 13, "branch_groups": [{"branches": 58, "range_cm-1": [0, 349], "kinetic_energy_percent": {"S": 59, "Sb": 31, "Sc": 10}}, {"branches": 2, "range_cm-1": [362, 371], "kinetic_energy_percent": {"S": 91}}], "zero_point_energy_meV_per_atom": 34.5, "vibrational_free_energy_meV_per_atom": {"50 K": 34, "100 K": 29, "200 K": 10, "298 K": -19, "600 K": -152, "1000 K": -387}, "vibrational_entropy_J_per_K_mol_atoms": {"50 K": 4.5, "100 K": 11.8, "200 K": 24.3, "298 K": 33.2, "600 K": 49.9, "1000 K": 62.5}, "isochoric_heat_capacity_J_per_K_mol_atoms": {"50 K": 7.0, "100 K": 14.5, "200 K": 21.0, "298 K": 23.0, "600 K": 24.4, "1000 K": 24.8}, "isochoric_specific_heat_at_298_K_J_per_g_K": 0.382, "mean_on_site_force_constant_N_per_m": {"Sc": 97, "Sb": 131, "S": 108}, "rms_displacement_along_one_axis_at_298_K_Å": null, "rms_displacement_along_one_axis_at_0_K_Å": null, "rms_displacement_by_axis_at_298_K_Å": null}, "structure": {"cell": {"a": 10.998, "b": 3.721, "c": 11.532, "beta": 97.74}, "sites": [["Sc", "2e", 0.1814, 0.25, 0.0227], ["Sb", "2e", 0.3367, 0.25, 0.4043], ["Sb", "2e", 0.5734, 0.25, 0.1648], ["Sb", "2e", 0.9869, 0.25, 0.7122], ["S", "2e", 0.1138, 0.25, 0.4342], ["S", "2e", 0.2728, 0.25, 0.7954], ["S", "2e", 0.6306, 0.25, 0.4496], ["S", "2e", 0.6298, 0.25, 0.9667], ["S", "2e", 0.7981, 0.25, 0.8036], ["S", "2e", 0.9544, 0.25, 0.1003]], "relaxed_in": "r²SCAN+rVV10", "starting_structure": "a calculated one from the Alexandria database"}, "ground_state": {"method": "r²SCAN+rVV10", "program": "dft", "energy_above_hull_meV_per_atom": 50, "magnetic_order": "none"}, "notes_on_the_results": {"notes": ["No mode is imaginary at the wavevectors that were calculated. Between them the interpolation dips to 20i cm⁻¹ in a few modes, which is probably its own error. Calculated directly at q = (0, 1/6, 0), where it gave 18i, the lowest mode is 29 cm⁻¹.", "The optical frequencies at Γ are without the shift of the longitudinal modes, which takes none above the highest.", "The zone's boundary is listed only where a wave doubles the cell. The softest mode there has 77% of its kinetic energy on Sb and 20% on S, and moves the atoms mostly along b. Sb moves furthest.", "The displacements are unsettled and may be far off, and the sums at 50 to 200 K are less sure than the rest, since they rest on the longest waves, which the interpolation makes too soft."]}, "run_times": {"this_property": ["r²SCAN+rVV10 single point, 177 runs: from 14 s (20 atoms, 128 k-points) to 4.1 min (120 atoms, 20 k-points) on 16 vCPUs, summing to 3.5 h.", "r²SCAN DFPT permittivity and Born charges with their ground state (20 atoms, 56 k-points, further k-points of its own for the field's response): 96 s on 16 vCPUs (AMD EPYC).", "phonopy, phonon spectrum and thermal properties from given force constants (20 atoms): 10 s on 4 vCPUs (Intel Xeon).", "phonopy, phonon density of states from given force constants (20 atoms): 3 s on 4 vCPUs (Intel Xeon).", "phonopy, phonon dispersion from given force constants (20 atoms): 1 s on 4 vCPUs (Intel Xeon).", "Together these used 56 vCPU-hours."]}}